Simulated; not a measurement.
{"material": "Hf0.5Zr0.5O2 with Sr on 3.12% of the cation sites and compensating vacancies on 1.56% of the O sites, as a (111) film at -2% biaxial strain", "wanted": "its permittivity, stiffness and piezoelectric constants", "series": ["Hf0.5Zr0.5O2 with 1 Sr on cation sites and 1 anion vacancy, in a cell of 32 formula units, as a (111) film: the strain changes", "Fluorite oxides with 1 Sr on cation sites and 1 anion vacancy, in a cell of 32 formula units, as a (111) film at -2% strain: the host changes", "Hf0.5Zr0.5O2 with 1 X on cation sites and 1 anion vacancy, in a cell of 32 formula units, as a (111) film at -2% strain: the element X changes", "Hf0.5Zr0.5O2 with n Sr on cation sites and n anion vacancies, in a cell of 32 formula units, as a (111) film at -2% strain: the number n changes"], "method": "Plane-wave PAW DFT in our DFT code, at 0 K, in a neutral periodic cell of 32 formula units, Zr16Hf15SrO63, with a smooth cutoff centred at 570 eV (510 in HSE06). Structures were searched with the learned potential PET-MAD, and relaxed on the forces of r²SCAN+rVV10. The cations are in one fixed quasi-random arrangement. Vacancies and guest anions are on the lowest sites that a search of each stress-free phase found. The search for the tetragonal phase leans against forms in which Hf and Zr lose their eighth bond, so such a form can lie lower. The film is a bulk cell with no surfaces, whose plane is held at this strain from the same composition's stress-free polar phase (positive is tensile). It can stretch and shear out of that plane. The other phases are clamped to that plane, each in the lowest of the orientations that fit it best. One that wasn't found may last in an orientation that fits less well. Values in r²SCAN, PBEsol and LDA are each relaxed again in that functional, on its own lattice. Gaps are between the last filled and the first empty level on four k-points that include Γ, after a search for lower electronic states, and HSE06's are on the r²SCAN+rVV10 structures. Optical permittivities and Born charges are by perturbation theory, on k-points that our DFT code refines. The ions' harmonic response, the stiffness and the Berry phases are by finite differences on the k-point (¼, ¼, ¼).", "definitions": "Permittivities are relative and at fixed strain, stiffnesses are at fixed field, and piezoelectric constants are the proper ones. All are those of one domain, with no part from moving walls, hopping defects or a change of phase. Axes 1, 2 and 3 are x, y and z, which lie along or near each cell's a, b and c. In the polar phase a is the long axis, and c points along the polarisation as counted from the fluorite structure. The tetragonal phase has a cell like the fluorite's, and its fourfold axis is that of its largest shift, which is usually a. d33f is along the normal of the film, with the plane across it clamped. A mean is a third of the trace. Stiffnesses are the slopes of the stress in the strained state, and C13 is that of σ3. The effective polar frequency is that at which one vibration with all the Born charges' strength would give the ions' part of the permittivity. The shifts are means along axis 3, for a field or a strain along it, and linearity is tested only there. Coordinations are Hoppe's effective ones.", "known_errors": ["Mean errors of r²SCAN+rVV10 against measurements at room temperature, with marks that were set beforehand: monoclinic and polar fluorites' static permittivity, 17% on 4 values (mark 25%); bulk yttria-stabilised zirconia's static permittivity, 21% on 4 values (mark 20%) and 44% on 1 change with doping, which misses; doped tetragonal and cubic films' static permittivity, 41% on 6 values (mark 25%), which misses; yttria-stabilised zirconia's optical permittivity, 9% on 1 value (mark 10%).", "For HfO2 and its alloys alone, the sizes were off by these amounts: static permittivity −31 to +145% (8 values).", "For ZrO2 and its alloys alone, the sizes were off by these amounts: static permittivity −11 to +27% (6 values); optical permittivity +9% (1 value).", "Laboratories differ by up to about half on these permittivities. Stiffnesses, piezoelectric constants, strained films and uncompensated vacancies weren't checked against measurements.", "Against denser k-meshes, in one or two doped cells, the semilocal permittivities, stiffnesses and e33 moved by 0.2% at most, and the shears' e by under 2%, but the one k-point splits tetragonal HfO2's two equal principal values by up to 6%.", "In 16 polar cells VASP, along our DFT code's patterns of shifts, differed on average by 2.9% in the ions' part of ε33, 3.7% in e33 and 0.6% in C33.", "In 3 doped hafnias, the standard deviation between two or three quasi-random arrangements was 0 to 2% in the monoclinic phase's mean static permittivity, 1 to 5% in the polar one's, 18 to 39% in the tetragonal one's and 7 to 43% in e33.", "In 5 doped zirconias, the standard deviation between two or three quasi-random arrangements was 0 to 1% in the monoclinic phase's mean static permittivity, 1 to 10% in the polar one's, 2 to 7% in the tetragonal one's and 3 to 32% in e33."], "doubts": ["Some of these results are doubtful; see the notes after them."], "phases": {"polar orthorhombic (Pca2₁)": {"mean_static_permittivity": {"r²SCAN+rVV10": 22.2, "r²SCAN": 22.8, "PBEsol": 23.5, "LDA": 22.3}, "static_permittivity_normal_to_the_film": {"r²SCAN+rVV10": 23.7, "r²SCAN": 24.6, "PBEsol": 25.2, "LDA": 23.6}, "static_permittivity_11_22_33": {"r²SCAN+rVV10": [19.2, 22.8, 24.5], "r²SCAN": [19.7, 23.7, 25.1], "PBEsol": [20.4, 24.6, 25.5], "LDA": [19.3, 23.2, 24.5]}, "mean_optical_permittivity": {"r²SCAN+rVV10": 4.86, "r²SCAN": 4.83, "PBEsol": 5.28, "LDA": 5.29}, "e33_C_per_m2": {"r²SCAN+rVV10": -2.05, "r²SCAN": -1.77, "PBEsol": -1.94, "LDA": -2.31}, "e31_C_per_m2": {"r²SCAN+rVV10": -1.19, "r²SCAN": -1.33, "PBEsol": -1.12, "LDA": -0.92}, "e32_C_per_m2": {"r²SCAN+rVV10": -1.94, "r²SCAN": -1.88, "PBEsol": -1.85, "LDA": -1.9}, "e15_C_per_m2": {"r²SCAN+rVV10": -0.15, "r²SCAN": -0.19, "PBEsol": -0.15, "LDA": -0.08}, "e24_C_per_m2": {"r²SCAN+rVV10": 0.65, "r²SCAN": 0.66, "PBEsol": 0.7, "LDA": 0.71}, "d33f_pm_per_V": {"r²SCAN+rVV10": -4.08, "r²SCAN": -4.44, "PBEsol": -4.17, "LDA": -3.85}, "C11_C22_C33_GPa": {"r²SCAN+rVV10": [416, 386, 370], "r²SCAN": [401, 388, 381], "PBEsol": [399, 373, 359], "LDA": [429, 387, 362]}, "C23_C13_C12_GPa": {"r²SCAN+rVV10": [127, 132, 169], "r²SCAN": [130, 128, 161], "PBEsol": [126, 132, 165], "LDA": [130, 146, 183]}, "C44_C55_C66_GPa": {"r²SCAN+rVV10": [92, 95, 127], "r²SCAN": [90, 89, 123], "PBEsol": [85, 87, 120], "LDA": [90, 96, 128]}, "gap_eV": {"r²SCAN+rVV10": 4.09, "r²SCAN": 4.13, "PBEsol": 3.62, "LDA": 3.59, "HSE06": 5.21}, "lattice_constants_A": {"r²SCAN+rVV10": [5.215, 5.012, 5.053], "r²SCAN": [5.23, 5.024, 5.07], "PBEsol": [5.207, 5.008, 5.048], "LDA": [5.163, 4.97, 5.004]}, "what_explains_them_in_r²SCAN+rVV10": {"angles_deg": [88.5, 88.6, 88.6], "volume_per_cation_site_A3": 32.99, "density_g_per_cm3": 8.23, "by_element": {"Sr": {"coordination": 6.3, "bond_A": 2.426, "bader_charge_e": 1.59, "mean_born_charge_e": 2.67, "shift_against_O_pm_per_MV_per_cm": 0.72, "shift_against_O_pm_per_percent_of_strain": -2.38}, "Hf": {"coordination": 6.7, "bond_A": 2.114, "bader_charge_e": 2.72, "mean_born_charge_e": 5.22, "shift_against_O_pm_per_MV_per_cm": 0.81, "shift_against_O_pm_per_percent_of_strain": -1.34}, "Zr": {"coordination": 6.7, "bond_A": 2.13, "bader_charge_e": 2.68, "mean_born_charge_e": 5.3, "shift_against_O_pm_per_MV_per_cm": 0.84, "shift_against_O_pm_per_percent_of_strain": -1.41}, "O": {"coordination": 3.4, "bond_A": 2.123, "bader_charge_e": -1.35, "mean_born_charge_e": -2.63}}, "mean_stress_in_the_plane_GPa": -8.1, "anions'_mean_polar_shift_A": 0.294, "vacancies'_and_guest_anions'_sites": [{"what": "anion vacancy", "bonded_sites": ["Hf", "Sr", "Zr"], "nearest_dopant_A": 2.1}], "effective_polar_frequency_per_cm": 315, "ions'_part_of_the_permittivity_33": {"linear": 19.8, "between fields of ±1 MV/cm": 19.8}, "with_the_ions_clamped": {"e33_C_per_m2": 0.6, "C33_GPa": 447}, "ions'_part_of_e33_C_per_m2": {"linear": -2.65, "between strains of ±0.5%": -2.65}}}, "tetragonal (P4₂/nmc)": {"orientation": "It has its fourfold axis at about 55° to the film's normal.", "mean_static_permittivity": {"r²SCAN+rVV10": 28.3, "r²SCAN": 30.1, "PBEsol": 29.9, "LDA": 26.9}, "static_permittivity_normal_to_the_film": {"r²SCAN+rVV10": 29.5, "r²SCAN": 31.0, "PBEsol": 31.1, "LDA": 28.3}, "static_permittivity's_principal_values": {"r²SCAN+rVV10": [23.3, 29.5, 32.2], "r²SCAN": [24.2, 31.0, 35.2], "PBEsol": [25.1, 31.4, 33.3], "LDA": [23.0, 28.2, 29.3]}, "mean_optical_permittivity": {"r²SCAN+rVV10": 4.86, "r²SCAN": 4.84, "PBEsol": 5.29, "LDA": 5.3}, "gap_eV": {"r²SCAN+rVV10": 4.32, "r²SCAN": 4.33, "PBEsol": 3.8, "LDA": 3.82, "HSE06": 5.46}, "lattice_constants_A": {"r²SCAN+rVV10": [5.136, 5.104, 5.094], "r²SCAN": [5.156, 5.116, 5.106], "PBEsol": [5.123, 5.101, 5.089], "LDA": [5.071, 5.061, 5.048]}, "share_of_Hf_and_Zr_with_eight_bonds_of_those_that_vacancies_allow": {"r²SCAN+rVV10": 0.37, "r²SCAN": 0.37, "PBEsol": 0.37, "LDA": 0.37}, "what_explains_them_in_r²SCAN+rVV10": {"angles_deg": [87.0, 89.0, 88.5], "volume_per_cation_site_A3": 33.32, "density_g_per_cm3": 8.148, "by_element": {"Sr": {"coordination": 6.8, "bond_A": 2.443, "bader_charge_e": 1.59, "mean_born_charge_e": 2.62, "shift_against_O_pm_per_MV_per_cm": 0.79}, "Hf": {"coordination": 6.7, "bond_A": 2.124, "bader_charge_e": 2.73, "mean_born_charge_e": 5.22, "shift_against_O_pm_per_MV_per_cm": 0.84}, "Zr": {"coordination": 6.6, "bond_A": 2.142, "bader_charge_e": 2.69, "mean_born_charge_e": 5.36, "shift_against_O_pm_per_MV_per_cm": 1.07}, "O": {"coordination": 3.4, "bond_A": 2.138, "bader_charge_e": -1.36, "mean_born_charge_e": -2.65}}, "mean_stress_in_the_plane_GPa": -3.9, "anions'_mean_tetragonal_shift_along_a_b_c_A": [0.26, 0.02, 0.01], "vacancies'_and_guest_anions'_sites": [{"what": "anion vacancy", "bonded_sites": ["Hf", "Hf", "Sr", "Zr"], "nearest_dopant_A": 2.1}], "effective_polar_frequency_per_cm": 269, "ions'_part_of_the_permittivity_33": {"linear": 24.4, "between fields of ±1 MV/cm": 24.4}}}, "monoclinic (P2₁/c)": {"not_found": "It relaxed to a structure nearer to the tetragonal phase. It ended 0.34 Å rms from the pure tetragonal phase, with 1 atom over 0.7 Å from its sites, and 42% of the way to the monoclinic phase."}}, "changes": {"from": "Hf0.5Zr0.5O2 with Sr on 3.12% of the cation sites and compensating vacancies on 1.56% of the O sites, as a (111) film at 0% biaxial strain", "the polar phase's static permittivity normal to the film": {"r²SCAN+rVV10": 0.3, "r²SCAN": 0.4, "PBEsol": 0.4, "LDA": 0.3, "methods_agree_on_the_sign": "yes"}, "the polar phase's e33, in C/m²": {"r²SCAN+rVV10": -0.56, "r²SCAN": -0.45, "PBEsol": -0.55, "LDA": -0.7, "methods_agree_on_the_sign": "yes"}, "the polar phase's d33 with its plane clamped, in pm/V": {"r²SCAN+rVV10": -1.47, "r²SCAN": -1.57, "PBEsol": -1.65, "LDA": -1.67, "methods_agree_on_the_sign": "yes"}, "the tetragonal phase's static permittivity normal to the film, with its fourfold axis at about 55° to the film's normal": {"r²SCAN+rVV10": -31.2, "r²SCAN": -7.6, "PBEsol": -23.6, "LDA": -15.8, "methods_agree_on_the_sign": "yes", "note": "In at least one method the other case's tetragonal cell is far from its pure phase."}}, "r²SCAN+rVV10_structure_of_the_polar_phase": {"cell_A": [[10.429, 0.133, 0.134], [0.116, 10.023, 0.134], [0.116, 0.133, 10.104]], "fractional_positions": {"Sr": "0.0001 0.0157 0.0004", "Hf": "0.9817 0.9903 0.5008; 0.0144 0.7578 0.2513; 0.9825 0.4959 0.5018; 0.0143 0.2578 0.7421; 0.7326 0.7595 0.5006; 0.7281 0.2572 0.4987; 0.5174 0.7575 0.7520; 0.5161 0.7583 0.2519; 0.4890 0.4960 0.9982; 0.4841 0.4936 0.4977; 0.5174 0.2581 0.7484; 0.2629 0.9839 0.2533; 0.2329 0.7563 0.0005; 0.2301 0.7593 0.5016; 0.2524 0.2634 0.9886", "Zr": "0.0131 0.7585 0.7546; 0.9870 0.4847 0.9984; 0.0124 0.2642 0.2710; 0.7657 0.9877 0.7469; 0.7650 0.9863 0.2481; 0.7376 0.7610 0.0027; 0.7650 0.4879 0.7506; 0.7638 0.4907 0.2478; 0.7296 0.2559 0.9999; 0.4817 0.9899 0.0004; 0.4820 0.9892 0.5010; 0.5140 0.2566 0.2508; 0.2619 0.9846 0.7542; 0.2648 0.4925 0.7451; 0.2641 0.4922 0.2462; 0.2363 0.2576 0.4968", "O": "0.8657 0.8508 0.8716; 0.8797 0.8490 0.6222; 0.8701 0.8533 0.3785; 0.8738 0.8375 0.1315; 0.9344 0.5805 0.8165; 0.8146 0.5885 0.5684; 0.9328 0.5847 0.3180; 0.8149 0.5787 0.0628; 0.8718 0.3433 0.8748; 0.8797 0.3529 0.6225; 0.8649 0.3551 0.3796; 0.8885 0.3418 0.1259; 0.9307 0.0856 0.7772; 0.8081 0.0818 0.5503; 0.9405 0.0824 0.3013; 0.7987 0.0882 0.0708; 0.6148 0.8939 0.8756; 0.6296 0.8924 0.6248; 0.6159 0.8915 0.3750; 0.6281 0.8948 0.1264; 0.6835 0.6588 0.8180; 0.5638 0.6595 0.5673; 0.6842 0.6591 0.3202; 0.5661 0.6592 0.0715; 0.6169 0.3942 0.8721; 0.6307 0.3939 0.6234; 0.6154 0.3935 0.3736; 0.6328 0.3932 0.1241; 0.6802 0.1589 0.8164; 0.5610 0.1586 0.5689; 0.6826 0.1605 0.3183; 0.5516 0.1624 0.0645; 0.3707 0.8512 0.8777; 0.3787 0.8504 0.6275; 0.3678 0.8501 0.3778; 0.3831 0.8528 0.1265; 0.4337 0.5890 0.8165; 0.3159 0.5886 0.5655; 0.4324 0.5861 0.3136; 0.3165 0.5842 0.0650; 0.3746 0.3581 0.8690; 0.3838 0.3523 0.6203; 0.3666 0.3554 0.3707; 0.3854 0.3552 0.1193; 0.4221 0.0946 0.8222; 0.3112 0.0869 0.5723; 0.4301 0.0851 0.3171; 0.2926 0.0844 0.0695; 0.1260 0.8801 0.8703; 0.1278 0.8963 0.6242; 0.1161 0.8936 0.3772; 0.1405 0.8779 0.1345; 0.1813 0.6521 0.8244; 0.0658 0.6579 0.5716; 0.1841 0.6583 0.3251; 0.0704 0.6435 0.0785; 0.1233 0.3889 0.8728; 0.1326 0.3918 0.6231; 0.1175 0.3999 0.3749; 0.1320 0.3585 0.1214; 0.1672 0.1498 0.8394; 0.0604 0.1664 0.5527; 0.1833 0.1586 0.3156"}}, "notes_on_the_results": {"doubts": ["In every method the tetragonal cell has distorted with the cell's own period, and only 37% of the Hf and Zr that could have eight bonds keep them. That can halve its permittivity."]}, "run_times": ["one phase's search with PET-MAD, and its r²SCAN+rVV10 relaxations in our DFT code, 3 runs (95 atoms): 459 to 1,059 s each on 4 vCPUs (AMD EPYC).", "one phase's search with PET-MAD, and its r²SCAN+rVV10 relaxations in our DFT code, 3 runs (95 atoms): 551 to 1,806 s each on 8 vCPUs (AMD EPYC).", "one phase's r²SCAN+rVV10 relaxations in our DFT code as a clamped film, with starts and steps from PET-MAD, 3 runs (95 atoms): 165 to 344 s each on 8 vCPUs (AMD EPYC, Intel Xeon).", "r²SCAN+rVV10 relaxations and responses to fields and strains, for 2 phases, in our DFT code (95 atoms): 3,632 s on 16 vCPUs (Intel Xeon).", "the phases relaxed again in r²SCAN, in our DFT code, with steps from PET-MAD (95 atoms): 163 s on 8 vCPUs (AMD EPYC).", "r²SCAN relaxations and responses to fields and strains, for 2 phases, in our DFT code (95 atoms): 1,016 s on 16 vCPUs (AMD EPYC).", "the phases relaxed again in PBEsol, in our DFT code, with steps from PET-MAD (95 atoms): 164 s on 8 vCPUs (Intel Xeon).", "PBEsol relaxations and responses to fields and strains, for 2 phases, in our DFT code (95 atoms): 1,038 s on 16 vCPUs (Intel Xeon).", "the phases relaxed again in LDA, in our DFT code, with steps from PET-MAD (95 atoms): 182 s on 8 vCPUs (Intel Xeon).", "LDA relaxations and responses to fields and strains, for 2 phases, in our DFT code (95 atoms): 730 s on 16 vCPUs (AMD EPYC).", "HSE06 single points in our DFT code, with a search for lower electronic states (95 atoms): 888 s on 16 vCPUs (Intel Xeon)."]}